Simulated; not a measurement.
{"formula": "Ba2W2N5", "space_group": "C2/m", "property": "plasma frequency and Fermi velocity", "method": {"name": "r²SCAN", "program": "The DFT code and BoltzTraP2 26.3.1", "known_error": "In our tests on 28 metals, its plasma frequencies missed the measured ones by 13% in the median and were mostly too high, most of all in the magnets Fe and FeSn, at 1.7 and 2.6 times the measured."}, "notes": ["BoltzTraP2 interpolated the bands from 1031 irreducible k-points. The sums over the Fermi surface are at 300 K, without spin–orbit coupling. The plasma frequency is Drude's, unscreened. All electrons are taken to have one mean free path λ, which isn't calculated. Correlations that make electrons heavier are left out."], "caution": "Some of these results are doubtful; see the notes after them.", "structure": {"cell": {"a": 11.655, "b": 3.967, "c": 6.672, "beta": 100.43}, "sites": [["Ba", "4i", 0.4112, 0, 0.6791], ["W", "4i", 0.1486, 0, 0.9007], ["N", "2a", 0, 0, 0], ["N", "4i", 0.1231, 0, 0.6292], ["N", "4i", 0.3235, 0, 0.0252]], "relaxed_in": "r²SCAN", "starting_structure": "a calculated one from the Alexandria database"}, "values": {"plasma_frequency_eV": 1.65, "rms_fermi_velocity_1e5_m_per_s": 3.93, "resistivity_times_mean_free_path_1e-16_ohm_m2": 71.5, "lowest_plasma_frequency_eV": 0.2, "highest_plasma_frequency_eV": 2.77, "resistivity_times_mean_free_path_along_best_axis_1e-16_ohm_m2": 25.5, "resistivity_times_mean_free_path_along_worst_axis_1e-16_ohm_m2": null}, "ground_state": {"method": "r²SCAN", "program": "dft", "energy_above_hull_meV_per_atom": 0, "magnetic_order": "none"}, "notes_on_the_results": {"notes": ["The plasma frequency is 2.77 eV along b, 0.68 normal to the bc plane and 0.20 along c, with a root mean square of 1.65. On their own k-mesh, these sums have 0.11 states per eV and atom at the Fermi level.", "The resistivity times λ is 25.5 × 10⁻¹⁶ Ω m² along b, 411 normal to the bc plane and 4300 along c, with a harmonic mean of 71.5. A product of over 999 isn't given as a value, since it is only rough, and the k-mesh's noise can make it far too low.", "Its free electrons move almost only along one direction. Such a metal often opens a gap by a Peierls distortion, which needs a larger cell or less symmetry than the relaxation allows."]}, "run_times": {"this_property": ["r²SCAN single point with band energies, 5 runs (9 atoms, 300 k-points): from 9 s (bands at 153 k-points) to 23 s (bands at 1,031 k-points) on 16 vCPUs (AMD EPYC), summing to 67 s.", "BoltzTraP2, band interpolation and Boltzmann transport, 3 runs (9 atoms, 2 bands): from 2 s (153 irreducible k-points) to 6 s (1,031 irreducible k-points) on 4 vCPUs (AMD EPYC), summing to 10 s.", "Together these used 19 vCPU-minutes."]}}